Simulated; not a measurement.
{"title": "Ag dissolved in TiC", "series": ["Ag in conducting carbides, between the sites", "Ag in conducting carbides, on a metal's site", "Ag in conducting carbides, on a non-metal's site", "Guests in TiC, between the sites", "Guests in TiC, on the C site", "Guests in TiC, on the Ti site"], "method": "Plane-wave PAW DFT in our DFT code, in a neutral periodic cell of the ideal crystal, of fixed size, at 0 K, with no zero-point energy or spin–orbit coupling. The learned potentials PET-MAD-S 1.6 and PET-OMat-S 1.0 proposed starting structures, and give none of the values. r²SCAN relaxed them with quicker settings: a 2×2×2 k-mesh, a smearing of 0.2 eV, coarser grids, larger cores for a host's late metals, and plane waves that fade out around 390 eV. r²SCAN's energies are single points at those structures, on a 6×6×6 mesh (interpolated from a coarser one) with that cutoff at 450 eV and a search for lower electronic and magnetic states, and are extrapolated from a smearing of 0.1 eV to none. PBEsol, RPBE and optB86b-vdW gave single points on the coarse mesh, with spin only where r²SCAN has moments and with those structures stretched to each one's own lattice, and take r²SCAN's correction for the mesh.", "definitions": "A solution energy is that of putting one guest atom in the crystal, and is positive where that costs energy. The guest comes from face-centred cubic Ag. A removed host atom goes to a reservoir at either of two limits. Each is where the host meets that pure element (hexagonal close-packed Ti; diamond) or, if that comes first, where the other element's vacancies cost nothing. Each method has its own limits, which are named as in r²SCAN. These are outer bounds, which ignore antisites, the host's other compounds and any that the guest would form. A relaxation volume is by how much the defect would swell a free crystal, from the cell's pressure. The strain energy is roughly what that swelling would take off the solution energy, and hasn't been taken off. A route's highest saddle includes the making of any vacancy, and so is its activation energy in equilibrium, along its easiest direction. Routes and sites that aren't listed aren't compared, and may be lower.", "known_errors": "These solution energies haven't been checked against measurements. Interstitials' barriers in compounds haven't been checked against measurements. In compounds, activation energies were on average 51% off the measured ones, and 9 of 10 were too high. That misses our mark for the values. In tests, a final mesh 1.6 times as dense moved 9 solution energies by 0.03 eV on average (0.9% of their size, and 0.06 eV at most). Cells of twice the size moved 15 solution energies by 0.05 eV on average (1.4% of their size, and 0.19 eV at most). VASP in our DFT code's place moved 9 solution energies by 0.01 eV on average (0.3% of their size, and 0.03 eV at most).", "doubts": ["Some of these results are doubtful; see the notes after them."], "host": {"name": "TiC", "structure": "rock salt", "space_group": "Fm-3m (225)", "r²SCAN lattice constants, Å": [4.328, 4.328, 4.328], "r²SCAN bulk modulus, GPa": 263, "supercell": "128 sites, at least 12.24 Å from their images", "formation energy, eV per atom": {"r²SCAN": -1.04, "PBEsol": -0.93, "RPBE": -0.88, "optB86b-vdW": -0.97}, "r²SCAN mean Bader charges, e": {"Ti": 1.79, "C": -1.79}, "r²SCAN chemical potentials, in eV from the pure elements'": {"Ti-rich (where C vacancies cost nothing)": {"Ti": -1.29, "C": -0.8}, "C-rich": {"Ti": -2.09, "C": 0.0}}}, "sites": {"on the Ti site": {"solution energy, eV": {"against pure Ti": {"r²SCAN": 7.75, "PBEsol": 7.42, "RPBE": 7.37, "optB86b-vdW": 7.45}, "Ti-rich (where C vacancies cost nothing)": {"r²SCAN": 6.46, "PBEsol": 6.23, "RPBE": 6.1, "optB86b-vdW": 6.37}, "C-rich": {"r²SCAN": 5.66, "PBEsol": 5.56, "RPBE": 5.6, "optB86b-vdW": 5.51}}, "agreement": "r²SCAN, PBEsol, RPBE and optB86b-vdW put its value against pure Ti from 7.37 to 7.75 eV, a spread of 5% of r²SCAN's value.", "in r²SCAN": {"guest's nearest atoms' distances, Å": {"C": [2.23, 2.23, 2.23, 2.23, 2.23, 2.23]}, "guest's Bader charge, e": 0.6, "guest's Bader volume, Å³": 12.4, "guest's moment, μB": 0.0, "relaxation volume, Å³": 3.3, "those distances in the perfect crystal, Å": {"C": [2.16, 2.16, 2.16, 2.16, 2.16, 2.16]}, "guest's distance from the site, Å": 0.0, "largest move of a host atom, Å": 0.06, "strain energy of the fixed cell, eV": 0.01, "atoms around the guest (x y z from it, Å)": "C -2.23 0.00 0.00; C 0.00 -2.23 0.00; C 0.00 2.23 0.00; C 0.00 0.00 2.23; C 2.23 0.00 0.00; C 0.00 0.00 -2.23; Ti -2.17 -2.17 0.00; Ti -2.17 0.00 -2.17; Ti 0.00 2.17 -2.17; Ti -2.17 0.00 2.17; Ti 2.17 -2.17 0.00; Ti 2.17 2.17 0.00; Ti 0.00 2.17 2.17; Ti -2.17 2.17 0.00; Ti 0.00 -2.17 2.17; Ti 2.17 0.00 -2.17; Ti 0.00 -2.17 -2.17; Ti 2.17 0.00 2.17"}}, "on the C site": {"solution energy, eV": {"against pure C": {"r²SCAN": 5.23, "PBEsol": 5.09, "RPBE": 4.96, "optB86b-vdW": 5.09}, "Ti-rich (where C vacancies cost nothing)": {"r²SCAN": 4.43, "PBEsol": 4.43, "RPBE": 4.46, "optB86b-vdW": 4.23}, "C-rich": {"r²SCAN": 5.23, "PBEsol": 5.09, "RPBE": 4.96, "optB86b-vdW": 5.09}}, "agreement": "r²SCAN, PBEsol, RPBE and optB86b-vdW put its value against pure C from 4.96 to 5.23 eV, a spread of 5% of r²SCAN's value.", "in r²SCAN": {"guest's nearest atoms' distances, Å": {"Ti": [2.43, 2.43, 2.43, 2.43, 2.43, 2.43], "C": [3.06, 3.06, 3.06, 3.06, 3.06, 3.06, 3.06, 3.06, 3.06, 3.06, 3.06, 3.06]}, "guest's Bader charge, e": -0.56, "guest's Bader volume, Å³": 16.4, "guest's moment, μB": 0.0, "relaxation volume, Å³": 15.6, "those distances in the perfect crystal, Å": {"Ti": [2.16, 2.16, 2.16, 2.16, 2.16, 2.16]}, "guest's distance from the site, Å": 0.0, "largest move of a host atom, Å": 0.27, "strain energy of the fixed cell, eV": 0.15, "atoms around the guest (x y z from it, Å)": "Ti 2.43 0.00 0.00; Ti 0.00 2.43 0.00; Ti 0.00 0.00 2.43; Ti -2.43 0.00 0.00; Ti 0.00 0.00 -2.43; Ti 0.00 -2.43 0.00; C 2.16 0.00 2.16; C 2.16 2.16 0.00; C 0.00 2.16 2.16; C -2.16 0.00 -2.16; C 0.00 -2.16 -2.16; C -2.16 -2.16 0.00; C 2.16 0.00 -2.17; C 0.00 2.16 -2.17; C 2.16 -2.17 0.00; C -2.17 2.17 0.00; C -2.17 0.00 2.17; C 0.00 -2.17 2.17"}}, "added, as an interstitial": {"solution energy, eV": {"r²SCAN": 7.85, "PBEsol": 7.52, "RPBE": 7.4, "optB86b-vdW": 7.65}, "agreement": "r²SCAN, PBEsol, RPBE and optB86b-vdW put it from 7.40 to 7.85 eV, a spread of 6% of r²SCAN's value.", "in r²SCAN": {"form": "The guest is on a site of C, 0.1 Å from its centre. An atom of C (2.2 Å from the guest) lies off the sites, 1.46 Å from an atom of C.", "guest's nearest atoms' distances, Å": {"C": [2.2], "Ti": [2.4, 2.4, 2.42, 2.48, 2.49, 2.53]}, "guest's Bader charge, e": -0.38, "guest's Bader volume, Å³": 15.4, "guest's moment, μB": 0.0, "relaxation volume, Å³": 22.5, "atoms around the guest (x y z from it, Å)": "C 1.11 -1.09 -1.56; Ti -2.40 -0.05 -0.03; Ti 0.07 2.40 -0.03; Ti 0.08 -0.07 2.42; Ti 0.12 -2.48 0.03; Ti 2.48 -0.10 0.03; Ti -0.13 0.14 -2.53; C -2.10 2.11 -0.03; C -2.10 -0.06 2.14; C 0.21 -2.08 -2.15; C 0.07 2.11 2.14; C 2.10 -0.20 -2.16; C -2.08 -2.21 -0.03; C 2.22 2.08 -0.03; C -2.15 -0.04 -2.21; C 0.06 2.16 -2.21; C 0.08 -2.23 2.14; C 2.24 -0.07 2.14; C 2.32 -2.31 0.02", "strain energy of the fixed cell, eV": 0.32}}}, "compared": {"Ti-rich (where C vacancies cost nothing)": {"lowest of these sites": {"r²SCAN": "C site", "PBEsol": "C site", "RPBE": "C site", "optB86b-vdW": "C site"}, "each route's highest saddle over the guest on its lowest site, or in a pair with a vacancy where that lies lower, eV": {"as an interstitial": {"r²SCAN": 7.36, "PBEsol": 7.31, "RPBE": 6.92, "optB86b-vdW": 7.43}, "by Ti vacancies": {"r²SCAN": 11.01, "PBEsol": 10.12, "RPBE": 9.0, "optB86b-vdW": 11.13}, "by C vacancies": {"r²SCAN": 3.12, "PBEsol": 2.98, "RPBE": 2.81, "optB86b-vdW": 3.04}}, "such a pair's depth under the lowest site, with its vacancy paid for and with no clusters, eV": {"on C sites": {"r²SCAN": 0.12, "PBEsol": 0.12, "RPBE": 0.12, "optB86b-vdW": 0.12}}, "lowest of these routes": {"r²SCAN": "by C vacancies", "PBEsol": "by C vacancies", "RPBE": "by C vacancies", "optB86b-vdW": "by C vacancies"}}, "C-rich": {"lowest of these sites": {"r²SCAN": "C site", "PBEsol": "C site", "RPBE": "C site", "optB86b-vdW": "C site"}, "each route's highest saddle over the guest on its lowest site, eV": {"as an interstitial": {"r²SCAN": 6.44, "PBEsol": 6.53, "RPBE": 6.3, "optB86b-vdW": 6.46}, "by Ti vacancies": {"r²SCAN": 8.49, "PBEsol": 8.0, "RPBE": 7.38, "optB86b-vdW": 8.43}, "by C vacancies": {"r²SCAN": 3.8, "PBEsol": 3.53, "RPBE": 3.19, "optB86b-vdW": 3.79}}, "lowest of these routes": {"r²SCAN": "by C vacancies", "PBEsol": "by C vacancies", "RPBE": "by C vacancies", "optB86b-vdW": "by C vacancies"}}}, "notes_on_the_results": {"doubts": ["The route by Ti vacancies has doubts, which its own record lists."]}, "run_times": ["r²SCAN relaxation of the perfect supercell, in our DFT code (128 atoms): 61 s on 16 vCPUs (AMD EPYC).", "r²SCAN single points at the full cutoff, on the fine mesh with a search for lower electronic states, and on the coarse mesh, in our DFT code, 7 runs (128 to 129 atoms): 269 to 1,518 s each on 32 vCPUs (AMD EPYC, Intel Xeon).", "single points in PBEsol, RPBE, optB86b-vdW, in our DFT code, 4 runs (128 to 129 atoms): 108 to 414 s each on 8 vCPUs (AMD EPYC).", "relaxations of a reference crystal or molecule in each functional, in our DFT code, 8 runs (1 to 8 atoms): 5 to 16 s each on 8 vCPUs (AMD EPYC, Intel Xeon).", "a search for single sites' forms with the learned potential PET-OMat-S 1.0, which only proposes structures, 2 runs (128 atoms): 99 to 141 s each on 4 vCPUs (AMD EPYC).", "r²SCAN relaxations of one site, in our DFT code, 2 runs (128 atoms): 61 to 77 s each on 8 vCPUs (Intel Xeon).", "a search for forms and paths with the learned potential PET-OMat-S 1.0, which only proposes structures (129 atoms): 1,497 s on 8 vCPUs (AMD EPYC).", "a stretch of the search for the lowest path, which is many r²SCAN relaxations and elastic bands, in our DFT code, 5 runs (129 atoms): 6 to 3,195 s each on 16 vCPUs (AMD EPYC).", "a search for forms and paths with the learned potential PET-MAD-S 1.6, which only proposes structures (129 atoms): 5,335 s on 8 vCPUs (AMD EPYC).", "single points in HSE06, in our DFT code (129 atoms): 42 s on one H100."]}